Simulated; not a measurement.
{"formula": "Ti8Mo2Mn", "space_group": "C2/m", "property": "altermagnetism and spin splitting", "method": {"name": "r²SCAN", "program": "dft", "known_error": "Its classing of a given order agreed with a second analysis for all 137 antiferromagnets in our tests, so it is as sure as the calculated order and structure."}, "notes": ["These values belong to the calculated collinear order, which may well not be the real one, and another order would have others.", "The remaining notes are on the crystal's structure and ground state.", "r²SCAN can give a metal moments that are too large, or that the real one lacks, and can choose the wrong order."], "caution": "The crystal's structure or ground state is in some doubt; see the notes after the results.", "structure": {"cell": {"a": 13.255, "b": 4.5, "c": 7.047, "beta": 120.11}, "sites": [["Ti", "4i", 0.1005, 0, 0.4585], ["Ti", "4i", 0.1821, 0, 0.9336], ["Ti", "4i", 0.3558, 0, 0.8004], ["Ti", "4i", 0.4461, 0, 0.2682], ["Mo", "4i", 0.2749, 0, 0.3611], ["Mn", "2a", 0, 0, 0]], "relaxed_in": "r²SCAN", "starting_structure": "a calculated one from the Alexandria database"}, "values": {"is_altermagnet": false, "largest_spin_moment_within_a_sphere_μB": 3.55}, "ground_state": {"method": "r²SCAN", "program": "dft", "energy_above_hull_meV_per_atom": 26, "magnetic_order": "antiferromagnetic"}, "notes_on_the_results": {"notes": ["In the calculated order, spins are parallel out to 4.50 Å, and opposed in all of the Mn–Mn pairs at 7.00 Å and in all at 7.05 Å. The real crystal's pattern can be another.", "It isn't an altermagnet, since a translation takes one spin's atoms to the other's, which makes the two spins' bands the same at every k-point. None of the orders that were searched is one.", "The remaining notes are on the crystal's structure and ground state.", "The crystal's relaxation moved far from the starting structure."]}}